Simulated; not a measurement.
{"material": "amorphous SiO₂/largely crystalline HfO₂ with an oxide layer of 75% Be and 25% Y", "family": "dipole layers between amorphous silica and largely crystalline hafnia", "design": {"dopant": "Be", "codopant": "Y", "share": 25}, "added_cations_1e14_per_cm2": {"Be": 5.44, "Y": 1.81}, "method": "Learned potentials made this structure. NEP89 quenched the two films, and PET-MAD relaxed them, and then, with every mass set to 25 u, melted the middle of the stack at 5000 K, held it at 3200 K for 4.5 ps, cooled it to 1400 K in 9 ps and then to 100 K, and relaxed it. r²SCAN at 500 eV (PAW, Γ point, dipole correction) then relaxed it for up to 12 steps, towards 0.12 eV/Å. Atoms tagged 0 stayed where the potentials put them, and those tagged 2 moved as one body. The undoped stacks' and crystalline oxides' values were calculated beforehand in the DFT code, with the same PAW files. A threshold shift is the vacuum step of a blank, which is the same stack with a layer of HfO₂, less this stack's.", "check_against_measurements": "This method missed its check: for six elements, differences between mean shifts were 0.32 V off, where 0.25 was allowed and predicting no change gives 0.44. That supports a large change's direction, and not its size. The other quantities are unchecked. No measured shift was compared for Be. Measured with Y alone, in other stacks: −0.14 V for 0.1 nm of its oxide, and −0.22 V for 0.7 nm (Zheng et al., IEEE Transactions on Electron Devices, 2022).", "limits": "There is no silicon channel, gate metal or fixed charge, and the layer was put at the interface by hand. The potentials have no explicit long-range electrostatics. PET-MAD's energies favour large dipoles more than r²SCAN's do, so it probably exaggerates differences between layers. The slab's free faces can set its gap. The melt's height is fixed by an assumed volume for each oxide, which the added thickness mostly repeats.", "note": "This is one small glass. Its step scatters from glass to glass by 0.6 to 1.2 V, depending on the layer, so only the mean of many is a prediction. A state's shares are as the DFT code divides it among the atoms, and another division would give other shares.", "zero_of_the_shifts": "The blank only adds HfO₂ to HfO₂, which should shift nothing, yet its vacuum step lies 0.26 ± 0.05 V from that of the stack with no layer, for an unknown cause. So the zero of these shifts is unsure by about that much, and those from the blank were mostly more negative than the measured ones. This layer's mean shift is negative from the blank and positive from the stack with no layer, so the calculation doesn't show which way it moves a threshold.", "threshold_shift_of_all_cells_V": {"mean": -0.084, "standard_error": 0.073, "cells": 128, "mean_from_the_stack_with_no_layer": 0.18}, "r2SCAN": {"vacuum_step_hafnia_less_silica_eV": 0.151, "slab_gap_eV": 3.976, "highest_filled_state_shares": {"O": 0.95, "Si": 0.0, "Hf": 0.04, "Be": 0.01, "Y": 0.0}, "lowest_empty_state_shares": {"O": 0.69, "Si": 0.25, "Hf": 0.02, "Be": 0.01, "Y": 0.03}, "threshold_shift_V": -1.035, "largest_force_left_eV_per_angstrom": 0.094, "dopants": {"Be": {"effective_coordination_number": 3.32, "oxygen_bond_angstrom": 1.598, "share_of_its_oxygens_on_Si": 0.06, "share_of_its_oxygens_on_Hf": 0.82}, "Y": {"effective_coordination_number": 3.87, "oxygen_bond_angstrom": 2.174, "share_of_its_oxygens_on_Si": 0.12, "share_of_its_oxygens_on_Hf": 0.62}}, "Si_O_Si_bridges": 47, "oxygens_on_one_Si": 2, "O_O_bonds": 0}, "structure_from_the_learned_potentials": {"cell_angstrom": [10.5, 10.5, 28.0], "elements": "O Si O O O O Si O O O Si O O Si O O Si Si Si O O Si O O O Si Si O Si O O O Si O O Si Si O O Si O Si O Si O O O O Si Si O O Si O O Si O O Si O O O O O O O Si O O O Si O O O Hf O O O O O Hf O O Hf O O Hf O O O Hf O O O Hf O O O Hf O Hf O O O O O O O O O O O Hf O O Hf Hf Hf O O Hf O O Hf Hf Hf Hf Hf Hf Hf O O O Hf Hf Hf O O O O O O Hf O O Be O O Be Y O Be O O Be O O Be Be Y O", "tags": "01001000101100110111010010110011010010011000100000010010000101110110111111221222111211221221211221211122211212222211212222212122211111112111121211111111111111111", "positions_angstrom": [[7.891, 5.193, 6.355], [9.354, 1.736, 10.404], [6.822, 0.282, 8.084], [1.609, 0.13, 8.035], [1.804, 1.619, 10.346], [0.536, 1.276, 5.913], [8.693, 3.921, 7.019], [8.406, 7.182, 8.056], [3.327, 9.017, 11.896], [0.491, 7.145, 7.948], [9.026, 4.626, 10.15], [7.819, 1.761, 9.897], [2.058, 3.404, 5.405], [9.74, 7.282, 8.994], [9.824, 6.042, 10.078], [7.007, 8.751, 9.856], [4.563, 2.6, 8.293], [3.191, 7.584, 11.202], [3.831, 4.9, 11.562], [7.681, 4.955, 10.996], [5.439, 8.671, 7.788], [9.785, 9.318, 11.411], [3.94, 5.146, 5.266], [1.858, 6.798, 5.675], [9.253, 2.873, 16.71], [4.308, 0.776, 5.964], [6.782, 5.477, 12.232], [0.378, 8.802, 12.422], [6.03, 9.64, 8.938], [7.02, 7.79, 5.882], [5.853, 9.566, 12.179], [3.834, 1.027, 11.959], [7.302, 1.797, 8.35], [9.829, 8.65, 9.902], [4.41, 7.724, 5.52], [0.564, 7.515, 6.352], [6.877, 8.521, 11.414], [9.622, 7.086, 5.724], [4.414, 2.258, 5.216], [3.152, 2.187, 11.044], [9.641, 0.469, 11.372], [1.221, 1.483, 8.837], [6.127, 2.892, 8.391], [3.434, 6.524, 6.002], [5.349, 4.734, 12.069], [3.928, 3.719, 7.339], [5.436, 10.142, 5.607], [4.317, 1.161, 7.556], [8.194, 6.815, 6.475], [3.628, 3.622, 5.75], [8.135, 2.38, 7.066], [1.767, 0.905, 17.206], [0.884, 2.815, 6.334], [3.536, 6.479, 7.612], [10.131, 1.425, 9.024], [1.424, 10.497, 6.413], [8.848, 4.271, 8.579], [2.868, 0.084, 5.677], [5.616, 8.594, 6.171], [9.689, 3.286, 10.865], [0.703, 9.109, 6.094], [6.479, 7.107, 12.076], [3.005, 3.542, 11.929], [4.863, 10.229, 9.918], [10.112, 3.799, 6.245], [4.1, 2.506, 9.807], [3.458, 6.499, 9.192], [1.507, 2.741, 7.85], [3.659, 5.058, 9.929], [8.323, 8.81, 12.06], [4.468, 10.123, 11.491], [2.156, 7.204, 9.988], [3.163, 9.908, 15.561], [7.739, 0.181, 14.274], [10.189, 0.658, 21.255], [8.442, 10.042, 20.968], [8.041, 8.491, 17.323], [6.69, 9.72, 22.78], [8.44, 7.318, 20.776], [8.437, 2.069, 20.768], [5.145, 2.065, 18.724], [10.362, 7.326, 16.911], [2.847, 3.18, 15.786], [4.939, 8.573, 22.357], [4.78, 0.84, 17.079], [0.314, 2.036, 14.745], [1.438, 8.574, 22.36], [1.438, 4.796, 20.97], [6.732, 3.192, 18.436], [4.938, 10.043, 20.965], [8.438, 3.32, 22.354], [6.568, 6.567, 19.122], [8.439, 4.794, 20.968], [5.242, 1.491, 14.347], [8.314, 1.985, 18.437], [3.19, 2.027, 22.724], [3.193, 7.278, 22.733], [1.684, 5.574, 16.385], [6.689, 5.907, 21.259], [3.318, 0.734, 19.22], [8.272, 4.432, 15.273], [7.718, 0.822, 16.93], [4.936, 4.795, 20.969], [6.686, 7.279, 22.728], [6.688, 2.028, 22.722], [4.992, 8.836, 18.407], [10.264, 1.071, 18.951], [4.935, 7.32, 20.773], [7.727, 2.623, 14.59], [4.936, 2.069, 20.768], [10.185, 2.026, 22.727], [1.438, 10.044, 20.967], [3.188, 0.658, 21.253], [1.435, 7.322, 20.778], [1.237, 9.24, 18.475], [3.704, 1.344, 15.429], [8.44, 8.572, 22.359], [8.385, 6.731, 18.233], [3.187, 9.72, 22.78], [1.435, 2.071, 20.77], [4.937, 3.32, 22.354], [10.19, 9.719, 22.784], [10.186, 7.277, 22.736], [1.736, 2.163, 18.742], [10.188, 5.91, 21.262], [6.438, 9.714, 17.276], [1.437, 3.322, 22.356], [6.69, 0.656, 21.252], [3.187, 5.91, 21.261], [3.091, 9.76, 17.651], [0.958, 3.688, 17.91], [4.482, 5.867, 16.043], [6.696, 0.651, 19.144], [3.322, 4.954, 17.249], [1.296, 7.204, 18.475], [0.792, 3.568, 15.926], [6.688, 4.468, 22.782], [5.792, 8.843, 15.626], [10.129, 6.16, 19.16], [2.958, 5.993, 19.02], [1.336, 7.369, 14.548], [10.188, 4.467, 22.784], [9.168, 1.14, 15.4], [3.187, 4.468, 22.784], [10.147, 5.025, 15.06], [6.762, 1.443, 14.287], [7.873, 5.519, 16.82], [10.062, 10.143, 16.5], [5.382, 7.571, 19.258], [7.425, 8.555, 14.27], [4.484, 7.43, 10.127], [9.694, 8.624, 16.274], [9.437, 8.336, 14.723], [2.807, 7.832, 17.183], [0.412, 10.468, 17.772], [7.431, 5.415, 13.693], [3.577, 3.251, 18.443], [0.261, 8.2, 13.854], [0.58, 6.47, 15.644], [3.436, 7.596, 15.192], [3.274, 6.314, 12.249]]}, "structure_after_r2SCAN": {"cell_angstrom": [10.5, 10.5, 28.0], "elements": "O Si O O O O Si O O O Si O O Si O O Si Si Si O O Si O O O Si Si O Si O O O Si O O Si Si O O Si O Si O Si O O O O Si Si O O Si O O Si O O Si O O O O O O O Si O O O Si O O O Hf O O O O O Hf O O Hf O O Hf O O O Hf O O O Hf O O O Hf O Hf O O O O O O O O O O O Hf O O Hf Hf Hf O O Hf O O Hf Hf Hf Hf Hf Hf Hf O O O Hf Hf Hf O O O O O O Hf O O Be O O Be Y O Be O O Be O O Be Be Y O", "tags": "01001000101100110111010010110011010010011000100000010010000101110110111111221222111211221221211221211122211212222211212222212122211111112111121211111111111111111", "positions_angstrom": [[7.891, 5.193, 6.355], [9.364, 1.737, 10.394], [6.822, 0.282, 8.084], [1.609, 0.13, 8.035], [1.802, 1.634, 10.344], [0.536, 1.276, 5.913], [8.693, 3.921, 7.019], [8.406, 7.182, 8.056], [3.371, 9.007, 11.895], [0.491, 7.145, 7.948], [9.042, 4.625, 10.148], [7.828, 1.771, 9.89], [2.058, 3.404, 5.405], [9.74, 7.282, 8.994], [9.832, 6.046, 10.072], [7.021, 8.773, 9.854], [4.563, 2.6, 8.293], [3.229, 7.576, 11.198], [3.922, 4.892, 11.568], [7.69, 4.942, 10.97], [5.439, 8.671, 7.788], [9.828, 9.312, 11.375], [3.94, 5.146, 5.266], [1.858, 6.798, 5.675], [9.552, 2.894, 16.569], [4.308, 0.776, 5.964], [6.849, 5.475, 12.246], [0.473, 8.799, 12.327], [6.03, 9.64, 8.938], [7.02, 7.79, 5.882], [5.894, 9.572, 12.156], [3.838, 1.022, 11.95], [7.302, 1.797, 8.35], [9.843, 8.667, 9.855], [4.41, 7.724, 5.52], [0.564, 7.515, 6.352], [6.906, 8.51, 11.413], [9.622, 7.086, 5.724], [4.414, 2.258, 5.216], [3.157, 2.188, 11.046], [9.662, 0.46, 11.342], [1.221, 1.483, 8.837], [6.127, 2.892, 8.391], [3.434, 6.524, 6.002], [5.421, 4.705, 12.124], [3.928, 3.719, 7.339], [5.436, 10.142, 5.607], [4.317, 1.161, 7.556], [8.194, 6.815, 6.475], [3.628, 3.622, 5.75], [8.135, 2.38, 7.066], [2.114, 0.917, 17.061], [0.884, 2.815, 6.334], [3.536, 6.479, 7.612], [10.129, 1.431, 9.005], [1.424, 10.497, 6.413], [8.848, 4.271, 8.579], [2.868, 0.084, 5.677], [5.616, 8.594, 6.171], [9.712, 3.285, 10.85], [0.703, 9.109, 6.094], [6.505, 7.092, 12.06], [3.043, 3.558, 11.908], [4.867, 10.243, 9.91], [10.112, 3.799, 6.245], [4.095, 2.489, 9.798], [3.508, 6.486, 9.198], [1.507, 2.741, 7.85], [3.799, 5.056, 9.926], [8.381, 8.769, 12.016], [4.502, 10.127, 11.491], [2.187, 7.139, 10.006], [3.455, 9.93, 15.414], [7.989, 0.171, 14.156], [10.55, 0.652, 21.121], [8.802, 10.036, 20.834], [8.356, 8.527, 17.169], [7.05, 9.714, 22.646], [8.801, 7.312, 20.642], [8.797, 2.063, 20.635], [5.48, 2.085, 18.601], [10.632, 7.362, 16.812], [3.11, 3.222, 15.655], [5.299, 8.567, 22.223], [5.105, 0.859, 16.945], [0.575, 2.066, 14.596], [1.798, 8.568, 22.227], [1.798, 4.79, 20.837], [7.088, 3.179, 18.329], [5.299, 10.037, 20.832], [8.798, 3.314, 22.221], [6.928, 6.61, 18.983], [8.8, 4.788, 20.835], [5.495, 1.507, 14.211], [8.655, 1.967, 18.317], [3.55, 2.021, 22.59], [3.554, 7.272, 22.599], [1.918, 5.627, 16.356], [7.049, 5.901, 21.126], [3.673, 0.742, 19.082], [8.541, 4.432, 15.196], [8.026, 0.835, 16.797], [5.297, 4.789, 20.836], [7.046, 7.273, 22.594], [7.048, 2.022, 22.589], [5.31, 8.847, 18.318], [10.612, 1.055, 18.807], [5.295, 7.314, 20.639], [7.971, 2.628, 14.498], [5.297, 2.063, 20.635], [10.545, 2.02, 22.594], [1.798, 10.038, 20.834], [3.548, 0.652, 21.12], [1.796, 7.316, 20.644], [1.578, 9.242, 18.322], [3.973, 1.365, 15.324], [8.8, 8.566, 22.225], [8.745, 6.764, 18.121], [3.548, 9.714, 22.647], [1.795, 2.065, 20.637], [5.298, 3.314, 22.221], [10.551, 9.713, 22.65], [10.546, 7.271, 22.603], [2.085, 2.162, 18.61], [10.548, 5.904, 21.129], [6.736, 9.744, 17.198], [1.797, 3.316, 22.223], [7.051, 0.65, 21.119], [3.548, 5.904, 21.128], [3.427, 9.758, 17.517], [1.252, 3.657, 17.79], [4.711, 5.861, 15.784], [7.036, 0.644, 19.005], [3.62, 4.965, 17.069], [1.641, 7.181, 18.331], [1.049, 3.59, 15.809], [7.048, 4.462, 22.648], [6.032, 8.874, 15.565], [10.484, 6.147, 19.028], [3.312, 5.992, 18.863], [1.568, 7.392, 14.436], [10.548, 4.461, 22.651], [9.445, 1.138, 15.258], [3.547, 4.462, 22.65], [10.402, 5.063, 14.944], [7.017, 1.437, 14.197], [8.18, 5.536, 16.731], [10.376, 10.179, 16.37], [5.713, 7.568, 19.134], [7.656, 8.519, 14.263], [4.506, 7.469, 10.094], [9.933, 8.665, 16.214], [9.676, 8.354, 14.656], [3.163, 7.838, 17.041], [0.76, 10.482, 17.628], [7.599, 5.438, 13.653], [3.922, 3.258, 18.261], [0.463, 8.209, 13.78], [0.83, 6.501, 15.552], [3.692, 7.644, 15.025], [3.379, 6.314, 12.238]]}, "run_times": ["melt and quench of 2 cells with the learned potential PET-MAD, 64 runs (161 atoms): 2,073 to 7,025 s each on 4 vCPUs (AMD EPYC, Intel Xeon).", "r²SCAN relaxation, 128 runs (161 atoms): 112 to 794 s each on 16 vCPUs (AMD EPYC, Intel Xeon).", "HSE06 single point, 4 runs (161 atoms): 350 to 705 s each on 16 vCPUs (AMD EPYC, Intel Xeon)."]}